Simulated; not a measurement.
{"formula": "La8InAl2", "space_group": "Immm", "property": "optical response and colour of a metal", "method": {"name": "r²SCAN", "program": "dft", "known_error": "In our tests on 21 metals, its reflectance near 633 nm missed the measured one by 4 percentage points in the median, but by 19 to 28 in copper, TiN and AuAl₂, and in an earlier test by 38 in VN."}, "notes": ["The spectrum is that of independent particles, without local fields or spin–orbit coupling. The free electrons' damping isn't calculated, but taken as 0.1 eV. The transitions between bands are smeared by 0.1 eV, and their lifetimes, which would smooth peaks and dips, are left out.", "A reflectance is a flat surface's at normal incidence, and the colour is that of its mirror reflection in daylight. They and ε are means over polarisations. The film is free-standing and has that mean ε, and the sunlight is AM1.5G. The sphere is far smaller than the wavelength, and a value for a range is a mean over photon energy.", "r²SCAN misplaces the f levels of La, so the transitions from or to them are unreliable.", "The lowest plasmon is taken as the first energy at which ε₁ rises through zero with an ε₂ under 2, or under 5 if that zero is sharp. The strongest peak of energy loss can lie far higher. Over 8 eV ε₁ often grazes zero, so the plasmon can be many eV wide, and another zero could have counted. Its energy hasn't been tested against measurement."], "values": {"unscreened_plasma_energy_of_free_electrons_eV": 2.35, "least_unscreened_plasma_energy_over_polarisations_eV": 2.3, "polarisation_of_plasmon_and_onset": "none, as they are those of the mean ε", "lowest_plasmon_eV": 11.07, "interband_onset_eV": null, "reflectance_percent": {"450 nm": 64, "550 nm": 66, "633 nm": 66, "650 nm": 65}, "permittivity_at_633_nm": {"ε1": -10, "ε2": 24}, "interband_ε2": {"0.5 eV": 88, "0.75 eV": 60, "1 eV": 44, "1.25 eV": 41, "1.5 eV": 37, "2 eV": 24, "3 eV": 10, "5 eV": 5.2}, "plasmonic_quality_−ε1/ε2_at_633_nm": 0.42, "colour_CIELAB": {"L*": 85, "a*": 0, "b*": 1, "C*": 1}, "sunlight_absorbed_by_an_opaque_piece_percent": 34, "daylight_through_a_10_nm_film_percent": 20, "width_of_hyperbolic_range_eV": 0.0, "absorption_of_a_small_sphere_in_water_um2_per_um3": {"400 to 700 nm": 16, "700 to 1350 nm": 3.8}, "mean_interband_ε2_from_800_to_2500_nm": 50}, "structure": {"cell": {"a": 5.11, "b": 8.814, "c": 15.639}, "sites": [["La", "4g", 0, 0.3319, 0], ["La", "4i", 0, 0, 0.1513], ["La", "8l", 0, 0.2238, 0.3451], ["In", "2b", 0, 0.5, 0.5], ["Al", "4j", 0.5, 0, 0.3053]], "relaxed_in": "r²SCAN", "starting_structure": "a calculated one from the Alexandria database"}, "ground_state": {"method": "r²SCAN", "program": "dft", "energy_above_hull_meV_per_atom": 68, "magnetic_order": "none"}, "notes_on_the_results": {"notes": ["The free electrons' plasma energy is 2.35 eV (2.3 along a, 2.3 along b and 2.5 along c). With the transitions between bands, the lowest plasmon lies at 11.07 eV, where the mean ε₁ rises through zero and ε₂, with the free electrons' part, is 0.49.", "The mean ε₂ of the transitions between bands is already over 1 at 0.3 eV, the lowest energy that is looked at, so no onset is given. A clear window, in which it stays under 1 just above the plasmon, is looked for only where the plasmon lies under 5 eV.", "At 633 nm, depending on the polarisation, it reflects 62% along a, 69% along b and 65% along c, a contrast of 7 points.", "The absorption of a small sphere of it in water has no strong, clear peak between 0.5 and 5 eV, but rises to 102 μm² per μm³ by 5 eV. The sphere's plasmon needs ε₁ near −3.5 and a small ε₂.", "From 0.92 eV to 1.48 eV, ε₁ is negative for one polarisation and positive for another. But to count as hyperbolic it has to be larger in size than ε₂ in both, and no such range is 0.05 eV wide. Within that stretch it comes nearest at 1.04 eV, where ε is 5.1 + 39i along a, −0.74 + 48i along b and −6.0 + 45i along c."]}, "run_times": {"this_property": ["r²SCAN single point with independent-particle optics (11 atoms, 192 k-points, 96-point k-mesh for the optics, 247 bands, k·p interpolation between the k-points): 3.3 min on 4 vCPUs (AMD EPYC)."]}}